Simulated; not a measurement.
{"formula": "SrTiSi2O7", "space_group": "Cmcm", "property": "band gap under pressure", "method": {"name": "r²SCAN, from cells of slightly less and more volume with the shape and atoms relaxed, at 0 K", "program": "dft", "known_error": "In our tests of r²SCAN on nine mostly stiff crystals without moments, the gap's dE/d ln V was on average 1.0 eV from the measured one and its dE/dP 7 meV per GPa, though a soft crystal's error per GPa can be many times that."}, "notes": ["The remaining notes are on the crystal's structure and ground state.", "In a wide-gap oxide of Ti, V, Nb, Ta, Mo or W, the gap in r²SCAN is typically 0 to 15% below the measured edge of absorption, by our tests."], "structure": {"cell": {"a": 5.352, "b": 14.462, "c": 7.083}, "sites": [["Sr", "4c", 0, 0.3011, 0.25], ["Ti", "4c", 0, 0.6085, 0.25], ["Si", "8f", 0, 0.1092, 0.5251], ["O", "4a", 0, 0, 0], ["O", "4c", 0, 0.4934, 0.25], ["O", "4c", 0, 0.8606, 0.25], ["O", "16h", 0.25, 0.154, 0.0622]], "relaxed_in": "r²SCAN", "starting_structure": "a calculated one from the Materials Project"}, "values": {"gap_slope_with_pressure_meV_per_GPa": 12.4, "gap_slope_with_log_volume_eV": -1.22, "least_direct_gap_slope_with_log_volume_eV": -1.36, "hydrostatic_bulk_modulus_GPa": 98.4}, "ground_state": {"method": "r²SCAN", "program": "dft", "energy_above_hull_meV_per_atom": 13, "band_gap_eV": 4.25, "magnetic_order": "none"}, "notes_on_the_results": {"notes": ["With 2% less and more volume (steps of 0.02 in ln V), and the shape and atoms relaxed, the pressure changes by +2.09 and −1.85 GPa, which is a bulk modulus of 98.4 GPa. Each 1% of volume changes a by 0.23%, b by 0.57% and c by 0.19%.", "The r²SCAN gap changes by +25 meV when squeezed and by −24 meV when stretched, so dE/d ln V is −1.22 eV and dE/dP is 12.4 meV per GPa.", "The least direct gap changes by +28 meV when squeezed and by −26 meV when stretched, so its dE/d ln V is −1.36 eV and its dE/dP is 13.9 meV per GPa."]}, "run_times": {"this_property": ["r²SCAN relaxation in a fixed cell, 6 runs (22 atoms, 160 k-points): from 9 s (1 step) to 20 s (6 steps) on 16 vCPUs (AMD EPYC), summing to 90 s.", "r²SCAN single point with band energies, 3 runs (22 atoms, 48 k-points, bands at 38 k-points): 7 to 8 s each on 16 vCPUs (AMD EPYC), summing to 22 s.", "Together these used 30 vCPU-minutes."]}}